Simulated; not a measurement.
{"formula": "MgFeB14", "space_group": "Imma", "property": "altermagnetism and spin splitting", "method": {"name": "r²SCAN", "program": "dft", "known_error": "Its classing of a given order agreed with a second analysis for all 137 antiferromagnets in our tests, so it is as sure as the calculated order and structure."}, "notes": ["These values belong to the calculated collinear order, which may well not be the real one, and another order would have others.", "The remaining notes are on the crystal's structure and ground state.", "r²SCAN puts the magnetic metals Cr, Fe and Co too low in energy beside many of their compounds, so one that has been made can seem unstable, most of all where that element is among its competing phases.", "A non-collinear magnetic order, of which none was calculated, may be lower.", "In an intermetallic compound, boride, carbide or silicide of a transition metal, the gap in r²SCAN can be too wide as well as too narrow.", "r²SCAN can choose the wrong magnetic order, or give one to a crystal that really has none."], "structure": {"cell": {"a": 5.897, "b": 10.314, "c": 8.129}, "sites": [["Mg", "4e", 0, 0.25, 0.6406], ["Fe", "4c", 0.25, 0.25, 0.25], ["B", "8h", 0, 0.0871, 0.172], ["B", "8h", 0, 0.1448, 0.3804], ["B", "8h", 0, 0.1668, 0.9688], ["B", "16j", 0.1575, 0.0623, 0.8363], ["B", "16j", 0.2466, 0.0804, 0.0446]], "relaxed_in": "r²SCAN", "starting_structure": "a calculated one from the Alexandria database"}, "values": {"is_altermagnet": false, "largest_spin_moment_within_a_sphere_μB": 2.74, "best_other_order_less_best_altermagnet_meV_per_magnetic_atom": -15}, "ground_state": {"method": "r²SCAN", "program": "dft", "energy_above_hull_meV_per_atom": 40, "magnetic_order": "antiferromagnetic"}, "notes_on_the_results": {"notes": ["In the calculated order, spins are opposed in all of the Fe–Fe pairs at 2.95 Å. The real crystal's pattern can be another.", "It isn't an altermagnet, since a translation takes one spin's atoms to the other's, which makes the two spins' bands the same at every k-point. Of the orders that were searched, the best altermagnet lies 15 meV per Fe higher. That compares the best order of each sort on the structure and k-points of the search's rougher runs, and so leaves out what each gains by relaxing."]}}